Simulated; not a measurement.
{"formula": "MnScCl5", "space_group": "C2/c", "property": "band gap", "method": {"name": "HSE06, without phonons or spin–orbit coupling", "program": "dft"}, "notes": ["HSE06's band edges were sought on its k-mesh, at points where the ground state's bands lie at or near their edges, and where its own levels pointed to a narrower gap. So a place that symmetry doesn't fix is usually taken from those bands, and is only rough.", "Excitations within a partly filled d shell can absorb light far below this gap.", "Coordinates of k are in the reciprocal axes of the conventional cell.", "The remaining notes are on the crystal's structure and ground state.", "r²SCAN+U+rVV10 can choose the wrong magnetic order, or give one to a crystal that really has none."], "values": {"band_gap_eV": 4.64, "gap_type": "indirect, but nearly direct", "valence_top_at": "Γ", "conduction_bottom_at": "near k = (0.5, 0, −0.5)", "least_direct_gap_eV": 4.66, "least_direct_gap_at": "Γ", "sizes_of_the_largest_moments_within_atomic_spheres_μB": {"Mn": 4.36}}, "structure": {"cell": {"a": 9.715, "b": 8.889, "c": 9.856, "beta": 119.89}, "sites": [["Mn", "4e", 0, 0.1428, 0.25], ["Sc", "4c", 0.25, 0.25, 0], ["Cl", "4e", 0, 0.694, 0.25], ["Cl", "8f", 0.1132, 0.3152, 0.1474], ["Cl", "8f", 0.1821, -0.021, 0.986]], "relaxed_in": "r²SCAN+U+rVV10 (U = 1.7 eV on Mn)", "starting_structure": "a calculated one from the Alexandria database"}, "ground_state": {"method": "r²SCAN+U+rVV10", "program": "dft", "energy_above_hull_meV_per_atom": 92, "band_gap_eV": 3.59, "magnetic_order": "antiferromagnetic"}, "notes_on_the_results": {"on_the_method": {"known_error": "We have no test on such salts of divalent manganese, and in our tests on ten ionic halides without moments, to which it gave 4 to 6 eV, HSE06 was 1.1 to 2.6 eV narrower than the measured band gap."}}, "run_times": {"this_property": ["HSE06 single point with band energies (14 atoms, 18 k-points, bands at 5 k-points, spin-polarised): 75 s on 16 vCPUs (Intel Xeon)."]}}